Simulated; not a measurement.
{"formula": "SrCaCu2Si2", "space_group": "P-3m1", "property": "electric field gradients and quadrupole couplings", "method": {"name": "r²SCAN", "program": "dft", "known_error": "In our tests on 74 crystals, 83 quadrupole couplings of various elements lay typically 10% from the measured ones, and within 25% four times in five, though small ones can be far off."}, "notes": ["The gradients are for atoms at rest. Vzz is the tensor's principal value of largest size. A coupling is the size of eQVzz/h, for the isotope's tabulated quadrupole moment Q (Stone, IAEA, INDC(NDS)-0833, 2021)."], "caution": "Some of these results are doubtful; see the notes after them.", "values": {"sites": {"Sr": {"Vzz_1e21_V_per_m2": -4.42, "asymmetry": 0.0, "isotope": "87Sr", "quadrupole_coupling_size_MHz": 32.6, "highest_NQR_line_MHz": 5.44}, "Ca": {"Vzz_1e21_V_per_m2": -1.19, "asymmetry": 0.0, "isotope": "43Ca", "quadrupole_coupling_size_MHz": 1.17, "highest_NQR_line_MHz": 0.251}, "Cu": {"Vzz_1e21_V_per_m2": 2.77, "asymmetry": 0.0, "Vzz_axis": "along c", "isotope": "63Cu", "quadrupole_coupling_size_MHz": 14.7, "highest_NQR_line_MHz": 7.36}, "Si": {"Vzz_1e21_V_per_m2": -1.0, "asymmetry": 0.0}}}, "structure": {"cell": {"a": 4.045, "c": 9.033}, "sites": [["Sr", "1a", 0, 0, 0], ["Ca", "1b", 0, 0, 0.5], ["Cu", "2d", "1/3", "2/3", 0.2629], ["Si", "2d", "1/3", "2/3", 0.7401]], "relaxed_in": "r²SCAN", "starting_structure": "a calculated one from the Alexandria database"}, "ground_state": {"method": "r²SCAN", "program": "dft", "energy_above_hull_meV_per_atom": 30, "magnetic_order": "none"}, "notes_on_the_results": {"notes": ["At Cu, a coarser mesh of k-points changes the gradient by 7%.", "By Löwdin's projections, Cu's d orbitals hold 9.69 electrons, and dxy + dx²−y² − (dxz + dyz)/2 − dz² is −0.11, with z along the axis of Vzz. These counts move charge from anions to cations, so they compare only between sites with like neighbours, and to about 0.03 electron. A positive imbalance makes Vzz more positive, but uneven p orbitals, which aren't counted, often outweigh it.", "At Sr, Ca and Si, a coarser mesh of k-points may change the gradient by up to a quarter, or by 0.04 × 10²¹ V/m² where it is small."]}, "run_times": {"this_property": ["r²SCAN single point with electric field gradients (6 atoms, 3,087 k-points): 12 s on 16 vCPUs (AMD EPYC).", "r²SCAN single point with electric field gradients (6 atoms, 1,701 k-points): 27 s on 4 vCPUs (AMD EPYC).", "r²SCAN single point (6 atoms, 882 k-points): 20 s on 4 vCPUs (AMD EPYC).", "Together these used 6.3 vCPU-minutes."]}}